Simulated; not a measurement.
{"formula": "ScTe5", "space_group": "Cm", "property": "optical response and colour of a metal", "method": {"name": "r²SCAN+rVV10", "program": "dft", "known_error": "In our tests on 21 metals, its reflectance near 633 nm missed the measured one by 4 percentage points in the median, but by 19 to 28 in copper, TiN and AuAl₂, and in an earlier test by 38 in VN."}, "notes": ["The spectrum is that of independent particles, without local fields or spin–orbit coupling. The free electrons' damping isn't calculated, but taken as 0.1 eV. The transitions between bands are smeared by 0.1 eV, and their lifetimes, which would smooth peaks and dips, are left out.", "A reflectance is a flat surface's at normal incidence, and the colour is that of its mirror reflection in daylight. They and ε are means over polarisations. The film is free-standing and has that mean ε, and the sunlight is AM1.5G. The sphere is far smaller than the wavelength, and a value for a range is a mean over photon energy.", "Local fields would change ε most for light polarised perpendicular to its layers.", "The lowest plasmon is taken as the first energy at which ε₁ rises through zero with an ε₂ under 2, or under 5 if that zero is sharp. The strongest peak of energy loss can lie far higher. Over 8 eV ε₁ often grazes zero, so the plasmon can be many eV wide, and another zero could have counted. Its energy hasn't been tested against measurement."], "structure": {"cell": {"a": 11.163, "b": 3.827, "c": 8.645, "beta": 100.34}, "sites": [["Sc", "2a", 0, 0, 0], ["Te", "2a", 0.1186, 0, 0.7077], ["Te", "2a", 0.3823, 0, 0.7503], ["Te", "2a", 0.4609, 0, 0.26], ["Te", "2a", 0.7055, 0, 0.3718], ["Te", "2a", 0.7103, 0, 0.0461]], "relaxed_in": "r²SCAN+rVV10", "starting_structure": "a calculated one from the Alexandria database"}, "values": {"unscreened_plasma_energy_of_free_electrons_eV": 3.05, "least_unscreened_plasma_energy_over_polarisations_eV": 1.17, "polarisation_of_plasmon_and_onset": "in the direction in which the crystal conducts best", "lowest_plasmon_eV": 17.36, "interband_onset_eV": null, "reflectance_percent": {"450 nm": 47, "550 nm": 47, "633 nm": 48, "650 nm": 48}, "permittivity_at_633_nm": {"ε1": 9.3, "ε2": 20}, "interband_ε2": {"0.5 eV": 8.0, "0.75 eV": 11, "1 eV": 9.7, "1.25 eV": 10, "1.5 eV": 13, "2 eV": 19, "3 eV": 16, "5 eV": 5.9}, "colour_CIELAB": {"L*": 74, "a*": 1, "b*": -1, "C*": 1}, "sunlight_absorbed_by_an_opaque_piece_percent": 53, "daylight_through_a_10_nm_film_percent": 24, "width_of_hyperbolic_range_eV": 0.36, "absorption_of_a_small_sphere_in_water_um2_per_um3": {"400 to 700 nm": 12, "700 to 1350 nm": 5.5}, "mean_interband_ε2_from_800_to_2500_nm": 11}, "ground_state": {"method": "r²SCAN+rVV10", "program": "dft", "energy_above_hull_meV_per_atom": 100, "magnetic_order": "none"}, "notes_on_the_results": {"notes": ["The free electrons' plasma energy is 3.05 eV (4.1 along b, 3.1 along a and 1.2 perpendicular to the ab plane). The plasmon is given for light polarised in the direction in which the crystal conducts best. That polarisation's ε₁ first rises through zero at 1.19 eV, but with an ε₂ of 7.3 that is too damped to count as a plasmon. The lowest zero that is sharp, or has little loss, is the plasmon at 17.36 eV.", "Up to 8 eV, the mean ε₂ of the transitions between bands has local peaks of 11 at 0.8 eV, 20 at 1.9 eV and 6.4 at 7.3 eV. For light polarised in the direction in which the crystal conducts best, the ε₂ of the transitions between bands is already over 1 at 0.3 eV, the lowest energy that is looked at, so no onset is given. A clear window, in which it stays under 1 just above the plasmon, is looked for only where the plasmon lies under 5 eV.", "At 633 nm, by axis, ε is 4.7 + 11i along b, 9.6 + 27i at 25° from c and 14 + 21i at 36° from a. Depending on the polarisation, the reflectance runs from 39 to 55%, a contrast of 16 points.", "Between 0.5 and 5 eV, a small sphere of it in water absorbs with its most prominent peak at 1.13 eV, where its cross-section for each volume is 6.5 μm² per μm³ and ε is −2.0 + 7.6i for the polarisation that absorbs most. By 5 eV that cross-section has risen further, to 73. The sphere's plasmon needs ε₁ near −3.5 and a small ε₂.", "From 0.41 eV to 0.77 eV the crystal is hyperbolic: ε₁ is negative for one polarisation and positive for another, and in both larger in size than ε₂. The loss matters least at 0.49 eV, where ε is −48 + 20i along b and 12 + 5.1i perpendicular to the ab plane. Its lower end is set by the positive ε₁, and just beyond it ε is 8.1 + 8.7i perpendicular to the ab plane. Its upper end is set by the negative ε₁, and just beyond it ε is −13 + 14i along b.", "The remaining notes are on the crystal's structure and ground state.", "Another structure of this formula, one from Alexandria in space group Cmcm, lies 40 meV per atom below the crystal."]}, "run_times": {"this_property": ["r²SCAN+rVV10 single point with independent-particle optics (6 atoms, 400 k-points, 101 bands, k·p interpolation between the k-points): 43 s on 16 vCPUs (AMD EPYC)."]}}